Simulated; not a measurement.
{"formula": "Sc2CrHfS6", "space_group": "R3", "property": "electric field gradients and quadrupole couplings", "method": {"name": "r²SCAN", "program": "dft", "known_error": "In our tests on 74 crystals, none a known magnet or with a U, 83 quadrupole couplings lay typically 10% from the measured ones, but small ones can be far off, and in four salts with nearly degenerate d orbitals Fe's Mössbauer splittings were mostly 1.6 to 3 times too large."}, "notes": ["The gradients are for atoms at rest. Vzz is the tensor's principal value of largest size. A coupling is the size of eQVzz/h, for the isotope's tabulated quadrupole moment Q (Stone, IAEA, INDC(NDS)-0833, 2021). A site's number counts its element's sites in the structure's order.", "Spin–orbit coupling is left out, which can move the gradients at and beside Hf. In our tests it moved some heavy elements' by next to nothing, and Bi's in Bi₂Se₃ by over half.", "The remaining notes are on the crystal's structure and ground state.", "r²SCAN can choose the wrong magnetic order, or give one to a crystal that really has none.", "r²SCAN puts the magnetic metals Cr, Fe and Co too low in energy beside many of their compounds, so this crystal's energy above the hull may be too high."], "caution": "Some of these results are doubtful; see the notes after them.", "structure": {"cell": {"a": 6.374, "c": 17.517}, "sites": [["Sc", "3a", 0, 0, 0], ["Sc", "3a", 0, 0, 0.4992], ["Cr", "3a", 0, 0, 0.1902], ["Hf", "3a", 0, 0, 0.6889], ["S", "9b", 0.0245, 0.3511, 0.262], ["S", "9b", 0.0278, 0.6773, 0.7632]], "relaxed_in": "r²SCAN", "starting_structure": "a calculated one from the Alexandria database"}, "values": {"sites": {"Sc1": {"Vzz_1e21_V_per_m2": 0.64, "asymmetry": 0.39, "Vzz_axis": "at 69° to its shortest bond (to S)", "isotope": "45Sc", "quadrupole_coupling_size_MHz": 3.4, "highest_NQR_line_MHz": 0.717}, "Sc2": {"Vzz_1e21_V_per_m2": 1.31, "asymmetry": 0.33, "Vzz_axis": "towards a neighbouring S", "isotope": "45Sc", "quadrupole_coupling_size_MHz": 6.95, "highest_NQR_line_MHz": 1.47}, "Cr": {"Vzz_1e21_V_per_m2": -5.8, "asymmetry": 0.06, "isotope": "53Cr", "quadrupole_coupling_size_MHz": 21.0, "highest_NQR_line_MHz": 10.5}, "Hf": {"Vzz_1e21_V_per_m2": -8.44, "asymmetry": 0.28, "isotope": "177Hf", "quadrupole_coupling_size_MHz": 688, "highest_NQR_line_MHz": 146}, "S1": {"Vzz_1e21_V_per_m2": 3.95, "asymmetry": 0.95, "isotope": "33S", "quadrupole_coupling_size_MHz": 6.63, "highest_NQR_line_MHz": 3.78}, "S2": {"Vzz_1e21_V_per_m2": -3.95, "asymmetry": 0.65, "isotope": "33S", "quadrupole_coupling_size_MHz": 6.62, "highest_NQR_line_MHz": 3.53}}}, "ground_state": {"method": "r²SCAN", "program": "dft", "energy_above_hull_meV_per_atom": 59, "magnetic_order": "antiferromagnetic", "kind_of_order_is_decided_in_this_method": false}, "notes_on_the_results": {"notes": ["The gradients are those of the magnetic state, whose order, uneven filling of the orbitals or slight distortion can give a site a gradient or an asymmetry that the structure's symmetry forbids. Where it makes a site's atoms differ, the largest is given. Vzz runs from −3.93 to +3.95 at S1 and from −3.95 to −2.65 at S2. An NQR line leaves out the hyperfine field of that order, which would split it.", "Where the asymmetry is near 1, Vzz's sign and axis say little.", "The remaining notes are on the crystal's structure and ground state.", "The magnetic order is undecided, since the lowest states are too close to rank with confidence.", "In its magnetic order, a distortion strains the crystal by up to 2.1% and shifts atoms by up to 0.08 Å, which is averaged out in the structure that is given.", "Without a U, the gap in r²SCAN of a compound with moments on an open d shell can be several times too narrow."]}, "run_times": {"this_property": ["r²SCAN single point with electric field gradients (20 atoms, 256 k-points, spin-polarised): 3.2 min on 16 vCPUs (AMD EPYC)."]}}